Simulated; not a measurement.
{"material": "RuAl(110) on NaF(110) (rock salt structure)", "family": "metal films on oxides and halides", "design": {"metal": "RuAl(110)", "substrate": "NaF(110)"}, "interface": "RuAl(110) on NaF(110) (rock salt structure)", "metal_structure": "caesium chloride", "model": "A clean film on a clean face, at 0 K. It is strained to a common cell with at least six of its atoms to a layer, and never to a smaller one or a multiple of that, even where the two lattices match, so it usually meets the face at many different sites. The work of adhesion is the work to part them, or twice the metal's surface energy if that is less. The contact angle follows from it by the Young–Dupré equation.", "method": "r²SCAN+rVV10 with PAW at 450 eV, in the DFT code. The learned potential PET-MAD searched for the face's reconstruction and the film's placing, and DFT relaxed the lowest that it found, with the ceramic's lower half held and the film's outer layers rigid. There is no dipole correction. Each material's crystal and surface energy, and an insulator's band edges, were calculated once beforehand, and aren't among this design's timed runs.", "check_against_measurements": {"summary": "The work of adhesion was compared with published wetting, mostly read at second hand (Harding 1970, Ogino 1973, Li 1992, Gladkikh 2015, and others). Nearly all is of liquid drops, whose works were divided by 0.78, the median ratio of the liquids' measured tensions to the calculated surface energies. On 46 pairs, changes were 0.73 J/m² off, against 0.84 for predicting none, but changes of substrate alone were no better than predicting none, and Fe, Co and Ni on silica came out about 1 J/m² too low. So the least change is supported only for a change of metal. A single contact angle, fitted to all pairs, does better, at 0.60. Pairs that reacted in the laboratory were left out, though some are allowed here, such as Ti on MgO. The angle was not scored, and the height and the barrier are unchecked. Three pairs that were found later, on Y₂O₃ and BaTiO₃, were missed by 0.4 to 0.6 J/m², and leave those figures nearly as they are. Only 16 of the listed crystals were compared, so the rest are unchecked, as are films of Sb, Bi and compounds.", "properties": {"work of adhesion": {"bar": "missed, with an error in a change of 0.73 J/m² where at most 0.45 was allowed, and 73% of signs right where 80% were needed", "least_change_taken_as_resolved": "0.8 J/m²"}}, "failed": {"a work of adhesion's change between two substrates": "an error in a change of 0.68 J/m², against a bar of 0.45 and 0.60 for predicting no change"}}, "warnings": ["The film is perfectly ordered, and none of its elements is let gather at a face. Its contact angle is only formal."], "work_of_adhesion_J_per_m2": 0.56, "work_to_part_J_per_m2": 0.56, "work_to_part_before_sides_relax_J_per_m2": 0.84, "work_to_part_by_PET_MAD_J_per_m2": 0.48, "given_back_as_sides_relax_J_per_m2": {"film": 0.19, "ceramic": 0.09}, "contact_angle_degrees": 142, "metal_surface_energy_J_per_m2": 2.7, "ceramic_surface_energy_mean_of_both_faces_J_per_m2": 0.83, "first_layer_above_highest_ceramic_atom_angstrom": 2.26, "first_layer_to_nearest_ceramic_atom": {"Al–F": {"least_angstrom": 1.97, "mean_angstrom": 2.93, "film_atoms": 7, "film_atoms_near_the_least": 2, "near_means_within_angstrom": 0.35}, "Al–Na": {"least_angstrom": 2.87, "mean_angstrom": 3.07, "film_atoms": 7, "film_atoms_near_the_least": 7, "near_means_within_angstrom": 0.35}, "Ru–F": {"least_angstrom": 2.61, "mean_angstrom": 2.93, "film_atoms": 7, "film_atoms_near_the_least": 4, "near_means_within_angstrom": 0.35}, "Ru–Na": {"least_angstrom": 2.75, "mean_angstrom": 3.09, "film_atoms": 7, "film_atoms_near_the_least": 3, "near_means_within_angstrom": 0.35}}, "in_the_top_angstrom_of_a_cell_of_the_bare_face": "1 F and 1 Na", "area_angstrom2": 88.6, "film_principal_strains": [0.0614, -0.0483], "angle_as_laid_between_film_shortest_in_plane_bond_and_face_shortest_repeat_degrees": 32.2, "k_mesh": [3, 3, 1], "electron_barrier_with_HSE06_edges_eV": 3.07, "ceramic_HSE06_gap_on_its_mesh_eV": 8.73, "barrier_range_over_the_middle_atoms_eV": 0.25, "barrier_definition": "The bulk's HSE06 conduction edge, lined up on the electrostatic potential at the slab's middle atoms, less the slab's r²SCAN+rVV10 Fermi level. The range is the span of those atoms' line-ups. That span is between single sites of a thin, relaxed slab, and isn't the mean's error. In 173 test designs the innermost atoms alone moved the mean by at most about 0.25 eV.", "bulk_HSE06_and_r2SCAN_edges_seconds_on_16_CPUs": 4, "crystals": ["RuAl is indexed in Pm-3m, with a = 2.977 Å, as DFT relaxed it. It started from the Crystallography Open Database's entry 1527371, which PET-MAD relaxed first."], "structure_relaxed_by_PET_MAD": {"cell_angstrom": [[0.0, 9.141, 0.0], [-9.696, 0.0, 0.0], [0.0, 0.0, 27.86]], "elements": ["F", "F", "F", "F", "F", "F", "Na", "Na", "Na", "Na", "Na", "Na", "F", "F", "F", "F", "F", "F", "Na", "Na", "Na", "Na", "Na", "Na", "F", "F", "F", "F", "F", "F", "Na", "Na", "Na", "Na", "Na", "Na", "F", "F", "F", "F", "F", "F", "Na", "Na", "Na", "Na", "Na", "Na", "F", "F", "F", "F", "F", "F", "Na", "Na", "Na", "Na", "Na", "Na", "F", "F", "F", "F", "F", "F", "Na", "Na", "Na", "Na", "Na", "Na", "Al", "Al", "Al", "Al", "Al", "Al", "Al", "Ru", "Ru", "Ru", "Ru", "Ru", "Ru", "Ru", "Al", "Al", "Al", "Al", "Al", "Al", "Al", "Ru", "Ru", "Ru", "Ru", "Ru", "Ru", "Ru", "Al", "Al", "Al", "Al", "Al", "Al", "Al", "Ru", "Ru", "Ru", "Ru", "Ru", "Ru", "Ru", "Al", "Al", "Al", "Al", "Al", "Al", "Al", "Ru", "Ru", "Ru", "Ru", "Ru", "Ru", "Ru"], "positions_angstrom": [[-6.464, 2.282, 5.5], [-6.464, 6.853, 5.5], [-3.232, 2.282, 5.5], [-3.232, 6.853, 5.5], [-0.0, 2.282, 5.5], [-0.0, 6.853, 5.5], [-6.463, 9.138, 5.534], [-6.463, 4.568, 5.534], [-3.231, 9.138, 5.534], [-3.231, 4.568, 5.534], [-9.695, 9.138, 5.534], [-9.695, 4.568, 5.534], [-4.847, 9.139, 7.065], [-4.847, 4.569, 7.065], [-1.615, 9.139, 7.065], [-1.615, 4.569, 7.065], [-8.079, 9.139, 7.065], [-8.079, 4.569, 7.065], [-4.848, 2.283, 7.053], [-4.848, 6.854, 7.053], [-1.616, 2.283, 7.053], [-1.616, 6.854, 7.053], [-8.08, 2.283, 7.053], [-8.08, 6.854, 7.053], [-6.464, 2.285, 8.72], [-6.464, 6.856, 8.72], [-3.232, 2.285, 8.72], [-3.232, 6.856, 8.72], [0.0, 2.285, 8.72], [0.0, 6.856, 8.72], [-6.464, 0.0, 8.72], [-6.464, 4.571, 8.72], [-3.232, 0.0, 8.72], [-3.232, 4.571, 8.72], [0.0, 0.0, 8.72], [0.0, 4.571, 8.72], [-4.866, 0.005, 10.386], [-4.822, 4.574, 10.381], [-1.638, -0.002, 10.437], [-1.596, 4.567, 10.437], [-8.11, -0.007, 10.383], [-8.065, 4.562, 10.39], [-4.852, 2.285, 10.29], [-4.848, 6.865, 10.286], [-1.616, 2.283, 10.297], [-1.616, 6.853, 10.294], [-8.078, 2.282, 10.291], [-8.082, 6.842, 10.288], [-6.463, 2.285, 11.956], [-6.461, 6.854, 11.927], [-3.221, 2.295, 11.987], [-3.204, 6.919, 11.988], [-0.012, 2.261, 11.988], [-0.031, 6.781, 11.99], [-6.538, -0.009, 12.003], [-6.395, 4.574, 12.004], [-3.311, 0.04, 12.011], [-3.227, 4.604, 11.995], [-0.012, -0.05, 12.005], [0.066, 4.516, 12.02], [-5.015, 0.081, 13.624], [-4.696, 4.761, 13.656], [-1.424, 0.078, 13.93], [-1.796, 4.457, 13.91], [-8.225, -0.2, 13.653], [-7.924, 4.483, 13.624], [-4.853, 2.364, 13.467], [-4.874, 6.977, 13.45], [-1.616, 2.26, 13.503], [-1.619, 6.837, 13.499], [-8.075, 2.201, 13.465], [-8.054, 6.727, 13.444], [-5.119, 12.055, 16.244], [-3.723, 8.043, 16.184], [-2.236, 13.411, 15.811], [-7.791, 10.736, 16.24], [-6.452, 6.829, 16.177], [-10.665, 9.401, 15.834], [-9.179, 14.753, 16.178], [-4.432, 14.576, 15.954], [-3.004, 10.804, 16.157], [-1.603, 6.828, 16.201], [-7.233, 13.281, 15.956], [-5.674, 9.509, 15.953], [-9.902, 12.009, 16.161], [-8.48, 8.211, 15.963], [-5.77, 13.994, 18.11], [-4.401, 10.053, 18.157], [-3.039, 15.257, 18.148], [-8.505, 12.746, 18.159], [-7.136, 8.804, 18.109], [-1.606, 11.399, 18.18], [-9.868, 7.541, 18.15], [-3.656, 12.713, 18.165], [-2.284, 8.791, 18.142], [-10.624, 14.007, 18.141], [-6.454, 11.399, 18.225], [-5.078, 7.46, 18.189], [-9.25, 10.087, 18.167], [-7.83, 15.339, 18.189], [-5.069, 12.05, 20.255], [-3.684, 8.132, 20.255], [-2.299, 13.356, 20.255], [-7.839, 10.744, 20.255], [-6.454, 6.826, 20.255], [-10.61, 9.438, 20.255], [-9.224, 14.662, 20.255], [-4.376, 14.662, 20.255], [-2.991, 10.744, 20.255], [-1.606, 6.826, 20.255], [-7.147, 13.356, 20.255], [-5.762, 9.438, 20.255], [-9.917, 12.05, 20.255], [-8.532, 8.132, 20.255], [-5.762, 14.009, 22.36], [-4.376, 10.091, 22.36], [-2.991, 15.315, 22.36], [-8.532, 12.703, 22.36], [-7.147, 8.785, 22.36], [-1.606, 11.397, 22.36], [-9.917, 7.479, 22.36], [-3.684, 12.703, 22.36], [-2.299, 8.785, 22.36], [-10.61, 14.009, 22.36], [-6.454, 11.397, 22.36], [-5.069, 7.479, 22.36], [-9.224, 10.091, 22.36], [-7.839, 15.315, 22.36]]}, "structure_relaxed_by_DFT": {"cell_angstrom": [[0.0, 9.141, 0.0], [-9.696, 0.0, 0.0], [0.0, 0.0, 27.86]], "elements": ["F", "F", "F", "F", "F", "F", "Na", "Na", "Na", "Na", "Na", "Na", "F", "F", "F", "F", "F", "F", "Na", "Na", "Na", "Na", "Na", "Na", "F", "F", "F", "F", "F", "F", "Na", "Na", "Na", "Na", "Na", "Na", "F", "F", "F", "F", "F", "F", "Na", "Na", "Na", "Na", "Na", "Na", "F", "F", "F", "F", "F", "F", "Na", "Na", "Na", "Na", "Na", "Na", "F", "F", "F", "F", "F", "F", "Na", "Na", "Na", "Na", "Na", "Na", "Al", "Al", "Al", "Al", "Al", "Al", "Al", "Ru", "Ru", "Ru", "Ru", "Ru", "Ru", "Ru", "Al", "Al", "Al", "Al", "Al", "Al", "Al", "Ru", "Ru", "Ru", "Ru", "Ru", "Ru", "Ru", "Al", "Al", "Al", "Al", "Al", "Al", "Al", "Ru", "Ru", "Ru", "Ru", "Ru", "Ru", "Ru", "Al", "Al", "Al", "Al", "Al", "Al", "Al", "Ru", "Ru", "Ru", "Ru", "Ru", "Ru", "Ru"], "positions_angstrom": [[-6.464, 2.282, 5.5], [-6.464, 6.853, 5.5], [-3.232, 2.282, 5.5], [-3.232, 6.853, 5.5], [-0.0, 2.282, 5.5], [-0.0, 6.853, 5.5], [-6.463, 9.138, 5.534], [-6.463, 4.568, 5.534], [-3.231, 9.138, 5.534], [-3.231, 4.568, 5.534], [-9.695, 9.138, 5.534], [-9.695, 4.568, 5.534], [-4.847, 9.139, 7.065], [-4.847, 4.569, 7.065], [-1.615, 9.139, 7.065], [-1.615, 4.569, 7.065], [-8.079, 9.139, 7.065], [-8.079, 4.569, 7.065], [-4.848, 2.283, 7.053], [-4.848, 6.854, 7.053], [-1.616, 2.283, 7.053], [-1.616, 6.854, 7.053], [-8.08, 2.283, 7.053], [-8.08, 6.854, 7.053], [-6.464, 2.285, 8.72], [-6.464, 6.856, 8.72], [-3.232, 2.285, 8.72], [-3.232, 6.856, 8.72], [0.0, 2.285, 8.72], [0.0, 6.856, 8.72], [-6.464, 0.0, 8.72], [-6.464, 4.571, 8.72], [-3.232, 0.0, 8.72], [-3.232, 4.571, 8.72], [0.0, 0.0, 8.72], [0.0, 4.571, 8.72], [-4.846, 0.0, 10.342], [-4.823, 4.57, 10.333], [-1.627, -0.001, 10.382], [-1.602, 4.566, 10.382], [-8.1, -0.005, 10.331], [-8.077, 4.565, 10.341], [-4.848, 2.278, 10.306], [-4.842, 6.863, 10.306], [-1.616, 2.283, 10.302], [-1.615, 6.853, 10.304], [-8.078, 2.288, 10.306], [-8.083, 6.844, 10.306], [-6.461, 2.281, 11.903], [-6.459, 6.851, 11.885], [-3.207, 2.288, 11.928], [-3.184, 6.903, 11.938], [-0.02, 2.27, 11.926], [-0.037, 6.798, 11.936], [-6.53, -0.011, 11.997], [-6.393, 4.572, 11.999], [-3.278, 0.023, 12.021], [-3.221, 4.594, 11.983], [-0.005, -0.037, 11.981], [0.049, 4.534, 12.02], [-4.936, 0.051, 13.51], [-4.748, 4.707, 13.533], [-1.412, 0.082, 13.825], [-1.81, 4.458, 13.815], [-8.172, -0.144, 13.525], [-7.987, 4.506, 13.508], [-4.84, 2.331, 13.446], [-4.861, 6.94, 13.434], [-1.611, 2.269, 13.479], [-1.608, 6.847, 13.516], [-8.083, 2.226, 13.445], [-8.054, 6.76, 13.434], [-5.118, 12.074, 16.234], [-3.712, 8.048, 16.176], [-2.211, 13.431, 15.74], [-7.796, 10.723, 16.231], [-6.455, 6.832, 16.189], [-10.694, 9.387, 15.753], [-9.195, 14.751, 16.173], [-4.407, 14.609, 16.004], [-3.0, 10.831, 16.195], [-1.604, 6.832, 16.268], [-7.239, 13.288, 16.012], [-5.672, 9.509, 16.01], [-9.908, 11.984, 16.198], [-8.51, 8.186, 16.012], [-5.77, 13.994, 18.138], [-4.408, 10.046, 18.202], [-3.058, 15.248, 18.196], [-8.501, 12.754, 18.206], [-7.139, 8.806, 18.138], [-1.607, 11.399, 18.233], [-9.852, 7.55, 18.2], [-3.657, 12.702, 18.172], [-2.276, 8.798, 18.137], [-10.634, 14.003, 18.137], [-6.456, 11.399, 18.217], [-5.076, 7.472, 18.192], [-9.252, 10.099, 18.173], [-7.833, 15.327, 18.192], [-5.07, 12.052, 20.256], [-3.684, 8.135, 20.256], [-2.299, 13.358, 20.256], [-7.84, 10.747, 20.256], [-6.455, 6.829, 20.256], [-10.61, 9.441, 20.256], [-9.225, 14.664, 20.256], [-4.377, 14.664, 20.256], [-2.992, 10.747, 20.256], [-1.607, 6.829, 20.256], [-7.147, 13.358, 20.256], [-5.762, 9.441, 20.256], [-9.917, 12.052, 20.256], [-8.532, 8.135, 20.256], [-5.762, 14.011, 22.361], [-4.377, 10.094, 22.361], [-2.992, 15.317, 22.361], [-8.532, 12.705, 22.361], [-7.147, 8.788, 22.361], [-1.607, 11.4, 22.361], [-9.917, 7.482, 22.361], [-3.684, 12.706, 22.361], [-2.299, 8.788, 22.361], [-10.61, 14.011, 22.361], [-6.455, 11.4, 22.361], [-5.07, 7.482, 22.361], [-9.225, 10.094, 22.361], [-7.84, 15.317, 22.361]]}, "notes_on_the_results": {"warnings": ["The ceramic's top, from which the height is taken, is at its highest F, and 0.31 Å above the bare face's. Of the atoms in its outer 1 Å, 2 of 6 F have risen by 0.32 Å. The rest have kept their heights within 0.1 Å."]}, "run_times": ["search of a film's placings with PET-MAD (128 atoms): 72 s on 16 vCPUs (AMD EPYC).", "r²SCAN+rVV10 relaxation of a slab, 5 runs (56 to 128 atoms): 40 to 230 s each on 16 vCPUs (AMD EPYC, Intel Xeon).", "r²SCAN+rVV10 levels of a slab (128 atoms): 61 s on 16 vCPUs (AMD EPYC)."]}